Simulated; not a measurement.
{"formula": "Cs2U3WO12", "space_group": "C2/m", "property": "magnetic ordering temperature, exchange couplings and magnons", "method": {"name": "r²SCAN+U (U = 1 eV on uranium and 3 eV on W) fit to collinear orders' energies, with a classical Monte Carlo", "program": "The DFT code and UppASD 6.0.2", "known_error": "Our tests had too few crystals with such spins to give its error."}, "notes": ["The couplings are from the energies of collinear orders, with the relaxed crystal held. 17 runs were made, in cells of up to 72 atoms. The k-meshes have 8 to 15 points.", "The Curie–Weiss temperature is much rougher than an ordering temperature, and can have the wrong sign where couplings compete.", "With the same couplings, quantum spins S would have mean-field and Curie–Weiss temperatures (S + 1)/S times as large as these classical ones.", "With a U the couplings and magnons may still be too strong. Classical spins order too low, which can hide that in the temperature.", "An element's sites are numbered as they come in the structure.", "The remaining notes are on the crystal's structure and ground state.", "The ground state's moments on uranium are the spins alone, without the orbital moments that spin–orbit coupling brings. The real moments on uranium, and their order, may be quite different, or they may vanish.", "In our tests on UO₂, CeO₂ and CeF₃, the gap in r²SCAN+U was about 1 to 3 eV too narrow (against the measured gaps in Chen and Kaltsoyannis, J. Phys. Chem. C 126, 11426, 2022; Lukens et al., Chemical Science, 2023; and Itoh et al., Journal of Luminescence, 2009).", "With spin–orbit coupling a gap in r²SCAN+U is usually too narrow, so it needn't be nearer the real one than the gap without.", "r²SCAN+U can choose the wrong magnetic order, or give one to a crystal that really has none.", "With a U, an order of the d orbitals can distort a crystal far more than it really does."], "caution": "The crystal's structure or ground state is in some doubt; see the notes after the results.", "structure": {"cell": {"a": 13.225, "b": 7.839, "c": 7.744, "beta": 123.69}, "sites": [["Cs", "4i", 0.374, 0, 0.1331], ["U", "2a", 0, 0, 0], ["U", "4f", 0.25, 0.25, 0.5], ["W", "2c", 0, 0, 0.5], ["O", "4i", 0.0547, 0, 0.7864], ["O", "4i", 0.3224, 0, 0.565], ["O", "8j", 0.1167, 0.1743, 0.5602], ["O", "8j", 0.1256, 0.1856, 0.1712]], "relaxed_in": "r²SCAN+U (U = 1 eV on uranium and 3 eV on W)", "starting_structure": "a calculated one from the Alexandria database"}, "values": {"neel_temperature_K": null}, "ground_state": {"method": "r²SCAN+U", "program": "dft", "energy_above_hull_meV_per_atom": 4, "magnetic_order": "antiferromagnetic"}, "notes_on_the_results": {"notes": ["Because of the f moments of U, none of the figures below is given as a value.", "They are fitted to E = −Σ J e·e over pairs of unit vectors, so a positive J favours parallel spins. There are 9 couplings, out to 7.9 Å, which take in those of longer bonds. Of the couplings, 1 is too small to tell from none, and taken as none. The fit misses the energies by 0.00 meV per spin, where those energies span 4.3 meV per spin. The spins are U2 1.0 μB, by the orders' net moments. Spin–orbit coupling is left out, and the functional describes the f moments of U badly, so what follows may be far from the truth.", "The chief couplings in meV, each with the first atom's number of such neighbours and how their spins lie: U2–U2 −1.98 (2 at 3.92 Å, opposed), −0.01 (2 at 6.61 Å, parallel), 0.00 (2 at 6.85 Å, opposed), −0.14 (2 at 7.69 Å, opposed), 0.00 (2 at 7.69 Å, opposed), 0.00 (2 at 7.74 Å, opposed), +0.02 (2 at 7.84 Å, parallel), +0.04 (2 at 7.89 Å, parallel).", "All of one atom's couplings add up to: U2 +4.35 meV. In such a sum each counts as positive where it favours this order. In the model, parallel spins lie 4.3 meV per spin above this order, with the structure held.", "In the model this order is stable against every small turn, so no spiral, canting or other order lies lower.", "In a classical Monte Carlo (UppASD) it orders at 6.0 K, against 17 K in mean field. The Curie–Weiss temperature is −16 K for these classical spins.", "Magnons, by UppASD's linear spin-wave theory without anisotropy: their band is 8.9 meV wide, and long waves travel at 5.2 km/s in the fastest direction and 1.1 in the slowest.", "The remaining notes are on the crystal's structure and ground state.", "The crystal's relaxation began in space group R-3m with 18 atoms in the primitive cell, and didn't keep that symmetry.", "The ground state's band edges weren't searched for again with spin–orbit coupling, so its gap with that may be too wide."]}, "run_times": {"this_property": ["r²SCAN+U single point, 17 runs (spin-polarised): from 29 s (36 atoms, 15 k-points) to 6.2 min (72 atoms, 8 k-points) on 16 vCPUs (Intel Xeon), summing to 46 min.", "UppASD, classical Heisenberg Monte Carlo temperature scan with the model's ground state and spin waves (4 spins and 32 couplings per cell, supercells of some thousands of spins): 34 s on 16 vCPUs (AMD EPYC).", "Together these used 12 vCPU-hours."]}}